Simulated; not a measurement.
{"formula": "HgIn2Te4", "space_group": "I-42m", "property": "relaxed structure and ground state", "method": {"name": "SCAN", "program": "VASP 6.6.1", "in_general": "The crystal is relaxed with density functional theory in VASP, a plane-wave PAW code, using SCAN, a meta-GGA functional, with spin. DFT starts from a learned potential's guess (PET-MAD or PET-OMat) where that lies near the starting structure, and from the starting structure too where the guess goes far. A few collinear magnetic orders are tried wherever a moment survives, and the relaxation keeps the starting symmetry unless such an order lowers it. All this is at 0 K, for perfectly ordered crystals, without zero-point energy, spin–orbit coupling, a Hubbard U or long-range dispersion forces. VASP gives the energies, forces and stresses, and our own optimiser moves the atoms and the cell, with the stress corrected for the finite cutoff.", "caveats": ["Spin–orbit coupling, which is left out, may narrow this gap. In our tests on 257 tellurides, pooled over methods from PBE and r²SCAN to hybrids and G₀W₀, it took 0.2 eV off the gap in the median, and up to 0.6.", "Two orderings of Hg and In have been reported. This is the one in I-42m, and the one in I-4 is calculated apart."]}, "structure": {"cell": {"a": 6.233, "c": 12.718}, "sites": [["Hg", "2a", 0, 0, 0], ["In", "4d", 0, 0.5, 0.25], ["Te", "8i", 0.2756, 0.2756, 0.1131]], "relaxed_in": "SCAN", "starting_structure": "a guess, made by ordering Hg and In as in a defect stannite, in the cell of an entry of the Crystallography Open Database", "before_relaxation": {"space_group": "I-42m", "cell": {"a": 6.186, "c": 12.37}, "sites": [["Hg", "2a", 0, 0, 0], ["In", "4d", 0, 0.5, 0.25], ["Te", "8i", 0.273, 0.273, 0.113]]}}, "values": {"volume_Å3_per_atom": 35.29, "density_g_per_cm3": 6.32, "formation_energy_eV_per_atom": -0.336, "band_gap_eV": 0.66, "least_direct_gap_eV": 0.66, "magnetic_order": "none"}, "notes_on_the_results": {"notes": ["Relaxed HgIn₂Te₄: space group I-42m, 7 atoms in the primitive cell, 35.29 Å³ per atom, 6.32 g/cm³", "Neighbours: Hg has 4 Te at 2.82 Å [HgTe₄ tetrahedron, angles 105 to 119°]. In has 4 Te at 2.82 Å [InTe₄ tetrahedron, angles 104 to 112°]. Te has 2 In at 2.82 Å and 1 Hg at 2.82 Å.", "Formation energy: −0.336 eV per atom, from simple cubic Hg (space group Pm-3m; SCAN puts this form 1 meV per atom lower than α-Hg), tetragonal In (space group I4/mmm) and trigonal Te (space group P3_121).", "Magnetism: no moments survive from a start with parallel spins.", "Band gap (SCAN): 0.66 eV, direct, at Γ. Spin–orbit coupling, which is left out, may narrow this gap. In our tests on 257 tellurides, pooled over methods from PBE and r²SCAN to hybrids and G₀W₀, it took 0.2 eV off the gap in the median, and up to 0.6."]}, "run_times": {"this_calculation": ["The learned potential PET-MAD, first guess at the structure, which DFT may not use (7 atoms): 16 s on 4 vCPUs (AMD EPYC).", "VASP, SCAN single point, 2 runs (7 atoms): 2.2 min (16 k-points, spin-polarised, light settings) and 4.2 min (128 k-points) on 4 vCPUs (AMD EPYC).", "The learned potential PET-OMat, finite-difference Hessian to precondition DFT's relaxation, 2 runs (7 atoms): 8 to 10 s each on 4 vCPUs (AMD EPYC).", "VASP, SCAN relaxation (7 atoms, 36 k-points, 4 steps): 9.5 min on 4 vCPUs (AMD EPYC).", "VASP, SCAN relaxation (7 atoms, 75 k-points, 3 steps): 4.0 min on 16 vCPUs (Intel Xeon).", "VASP, SCAN single point with band energies (7 atoms, 75 k-points, bands at 104 k-points): 16 min on 4 vCPUs (Intel Xeon).", "Together these used 3.2 vCPU-hours."]}}